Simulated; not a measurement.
{"formula": "Cs2RbSn2I7", "space_group": "I4/mmm", "property": "Mössbauer parameters", "of": {"nucleus": "119Sn"}, "method": {"name": "r²SCAN+rVV10", "program": "dft", "known_error": "In our tests its isomer shifts missed 27 measured ones by 0.12 mm/s on average, and its splittings were typically a quarter off, and too large for tin(II)."}, "notes": ["The parameters are for atoms at rest. Velocities are for the γ ray of 23.87 keV. The splitting has the sign of eQVzz, for the excited level's tabulated quadrupole moment Q of −132 mb (Stone, IAEA, INDC(NDS)-0833, 2021).", "The isomer shift is against CaSnO₃ or SnO₂, from the density at the nucleus by a straight line that is fitted to the measured shifts of 27 sites. How well it ranks similar crystals hasn't been tested.", "Spin–orbit coupling is left out, which can move the gradients at and beside Sn and I. In our tests it moved some heavy elements' by next to nothing, and Bi's in Bi₂Se₃ by over half.", "The remaining notes are on the crystal's structure and ground state.", "With spin–orbit coupling a gap in r²SCAN+rVV10 is usually too narrow, so it needn't be nearer the real one than the gap without."], "caution": "The crystal's structure or ground state is in some doubt; see the notes after the results.", "values": {"sites": {"Sn": {"isomer_shift_mm_per_s": 3.86, "quadrupole_splitting_mm_per_s": 0.06, "Vzz_1e21_V_per_m2": -0.68, "asymmetry": 0, "Vzz_axis": "along c (towards a neighbouring I)"}}}, "structure": {"cell": {"a": 6.133, "c": 31.04}, "sites": [["Cs", "4e", 0, 0, 0.1774], ["Rb", "2a", 0, 0, 0], ["Sn", "4e", 0, 0, 0.3987], ["I", "2b", 0, 0, 0.5], ["I", "4e", 0, 0, 0.2993], ["I", "8g", 0, 0.5, 0.0945]], "relaxed_in": "r²SCAN+rVV10", "starting_structure": "a calculated one from the Alexandria database"}, "ground_state": {"method": "r²SCAN+rVV10", "program": "dft", "energy_above_hull_meV_per_atom": 46, "magnetic_order": "none"}, "notes_on_the_results": {"notes": ["By Löwdin's projections, Sn's valence shell holds 1.91 s and 1.77 p electrons, of which the p orbital along the axis of Vzz holds 0.60 electrons, and the two across it 0.59 each on average. These counts move charge from anions to cations, so they compare only between sites with like neighbours, and to about 0.03 electron. In our tests an imbalance of under 0.2 electron followed the gradient poorly. In a few test crystals an s electron was worth about +3.6 mm/s of shift, and a p electron −0.4.", "The remaining notes are on the crystal's structure and ground state.", "At its size, the gap in r²SCAN+rVV10 is typically 20 to 40% too narrow, by our tests, and can be under half the real one."]}, "run_times": {"this_property": ["r²SCAN+rVV10 single point with electric field gradients (12 atoms, 72 k-points): 62 s on 4 vCPUs (Intel Xeon).", "r²SCAN+rVV10 single point (12 atoms, 72 k-points): 83 s on 4 vCPUs (Intel Xeon).", "Together these used 9.7 vCPU-minutes."]}}